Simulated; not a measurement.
{"formula": "I", "space_group": "Cmce", "property": "sound speeds, the Debye temperature, and rough estimates of the thermal conductivity", "method": {"name": "Christoffel's equation for sound, starting from the crystal as relaxed in optB88-vdW", "program": "VASP 6.6.1", "run_in": "optB88-vdW", "by_quantity": ["Debye temperature, longitudinal speed of sound, transverse speed of sound: optB88-vdW, from the elastic constants"], "in_general": "The elastic constants, from strained cells in the ground state's own method, give the speeds and the Debye temperature. Cahill's model gives the conductivity of a glass, and Slack's formula a rough one for the crystal, with no scattering calculated and the anharmonicity guessed from Poisson's ratio. In our test on 51 measured crystals, with r²SCAN's elastic constants, Slack's was typically off by a factor of 2.6, either way. The ground state's own program gives the stresses. Our own scripts fit the elastic constants to them, and apply the published formulas.", "caveats": ["Its strongest bonds join up in one direction at most, so the forces between its chains, molecules, ions or lone atoms set most of its speeds. Vibrations, which are left out, would soften those forces. Cahill's model counts every atom, and so can be too high for a crystal of stiff molecules."]}, "notes": ["Its strongest bonds join up in one direction at most, so the forces between its chains, molecules, ions or lone atoms set most of its speeds. Vibrations, which are left out, would soften those forces. Cahill's model counts every atom, and so can be too high for a crystal of stiff molecules."], "structure": {"cell": {"a": 7.402, "b": 4.581, "c": 9.733}, "sites": [["I", "8f", 0, 0.1701, 0.1221]], "relaxed_in": "optB88-vdW", "starting_structure": "a measured one from the Crystallography Open Database"}, "values": {"longitudinal_sound_speed_of_a_polycrystal_in_km/s": 2.29, "shear_sound_speed_of_a_polycrystal_in_km/s": 1.32, "Debye_mean_of_the_sound_speeds_in_km/s": 1.32, "highest_sound_speed_in_any_direction_in_km/s": 3.47, "lowest_sound_speed_in_any_direction_in_km/s": 0.83, "acoustic_impedance_of_a_polycrystal_in_MRayl": 11.7, "Debye_temperature_from_the_elastic_constants_in_K": 113, "least_lattice_thermal_conductivity_at_300_K_by_Cahill's_model_in_W/(m_K)": 0.23, "lattice_thermal_conductivity_at_300_K_by_Slack's_formula_in_W/(m_K)": 1.2}, "notes_on_the_results": {"notes": ["Sound, from the elastic constants by VASP's optB88-vdW: in a polycrystal 2.29 km/s lengthwise and 1.32 in shear, from a bulk modulus of 14.8 GPa, a shear modulus of 9.0 GPa and a density of 5.11 g/cm³. Its acoustic impedance is 11.7 MRayl.", "The three waves' speeds in km/s are 1.90, 1.10 and 0.83 along a; 2.43, 2.27 and 1.10 along b; 2.98, 2.43 and 0.83 along c. Over all directions they range from 0.83 to 3.47.", "Debye temperature: 113 K, from a mean speed of 1.32 km/s, which is over the single crystal's directions and weights the slowest waves most.", "Cahill's model gives 0.23 W/(m K) at 300 K for the conductivity that its lattice would have as a glass, which is roughly the least that it could have.", "Slack's formula gives 1.2 W/(m K) at 300 K, for 4 atoms in the primitive cell and a Grüneisen parameter of 1.49, which is only guessed from Poisson's ratio, 0.25. No scattering of phonons was calculated."]}, "run_times": {"this_calculation": ["The learned potential PET-OMat, finite-difference Hessian to precondition DFT's relaxation, 7 runs (4 atoms): 9 to 10 s each on 4 vCPUs (AMD EPYC), summing to 69 s.", "VASP, optB88-vdW relaxation in a fixed cell for the elastic constants, 7 runs (4 atoms, 288 k-points): from 64 s (2 steps) to 3.0 min (3 steps) on 16 vCPUs, summing to 14 min.", "Together these used 3.8 vCPU-hours."]}}